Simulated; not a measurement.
{"material": "amorphous SiO₂/largely crystalline HfO₂ with an oxide layer of 50% Ag and 50% Tl", "family": "dipole layers between amorphous silica and largely crystalline hafnia", "design": {"dopant": "Ag", "codopant": "Tl", "share": 50}, "added_cations_1e14_per_cm2": {"Ag": 3.63, "Tl": 3.63}, "method": "Learned potentials made this structure. NEP89 quenched the two films, and PET-MAD relaxed them, and then, with every mass set to 25 u, melted the middle of the stack at 5000 K, held it at 3200 K for 4.5 ps, cooled it to 1400 K in 9 ps and then to 100 K, and relaxed it. r²SCAN at 500 eV (PAW, Γ point, dipole correction) then relaxed it for up to 12 steps, towards 0.12 eV/Å. Atoms tagged 0 stayed where the potentials put them, and those tagged 2 moved as one body. The undoped stacks' and crystalline oxides' values were calculated beforehand in the DFT code, with the same PAW files. A threshold shift is the vacuum step of a blank, which is the same stack with a layer of HfO₂, less this stack's.", "check_against_measurements": "This method missed its check: for six elements, differences between mean shifts were 0.32 V off, where 0.25 was allowed and predicting no change gives 0.44. That supports a large change's direction, and not its size. The other quantities are unchecked. No measured shift was compared for Ag. No measured shift was compared for Tl.", "limits": "There is no silicon channel, gate metal or fixed charge, and the layer was put at the interface by hand. The potentials have no explicit long-range electrostatics. PET-MAD's energies favour large dipoles more than r²SCAN's do, so it probably exaggerates differences between layers. The slab's free faces can set its gap. The melt's height is fixed by an assumed volume for each oxide, which the added thickness mostly repeats.", "note": "This is one small glass. Its step scatters from glass to glass by 0.6 to 1.2 V, depending on the layer, so only the mean of many is a prediction. A state's shares are as the DFT code divides it among the atoms, and another division would give other shares.", "zero_of_the_shifts": "The blank only adds HfO₂ to HfO₂, which should shift nothing, yet its vacuum step lies 0.26 ± 0.05 V from that of the stack with no layer, for an unknown cause. So the zero of these shifts is unsure by about that much, and those from the blank were mostly more negative than the measured ones.", "threshold_shift_of_all_cells_V": {"mean": -0.949, "standard_error": 0.081, "cells": 123, "mean_from_the_stack_with_no_layer": -0.672}, "r2SCAN": {"vacuum_step_hafnia_less_silica_eV": -1.252, "slab_gap_eV": 3.227, "highest_filled_state_shares": {"O": 0.44, "Si": 0.01, "Hf": 0.02, "Tl": 0.06, "Ag": 0.47}, "lowest_empty_state_shares": {"O": 0.34, "Si": 0.02, "Hf": 0.06, "Tl": 0.45, "Ag": 0.14}, "threshold_shift_V": -0.099, "largest_force_left_eV_per_angstrom": 0.095, "dopants": {"Ag": {"effective_coordination_number": 3.07, "oxygen_bond_angstrom": 2.282, "share_of_its_oxygens_on_Si": 0.33, "share_of_its_oxygens_on_Hf": 0.83}, "Tl": {"effective_coordination_number": 2.76, "oxygen_bond_angstrom": 2.563, "share_of_its_oxygens_on_Si": 0.55, "share_of_its_oxygens_on_Hf": 0.55}}, "Si_O_Si_bridges": 44, "oxygens_on_one_Si": 8, "O_O_bonds": 0}, "structure_from_the_learned_potentials": {"cell_angstrom": [10.5, 10.5, 29.0], "elements": "O O O O Si O O Si O Si O Si O O O O O Si Si O O Si Si Si O Si O O O Si O O O Si Si O O O Si O Si O O Si O Si O O Si O O O O O Si O O O O O O Si O Si Si O O O Si O O Si O O Hf O O O O O Hf O Hf Hf O O O Hf Hf O Hf Hf O O Hf Hf O O O O O O O O O Hf O O Hf Hf O O O O O O O Hf O O O Hf Hf Hf O Hf Hf O O O Hf O O O Hf O O O Hf O Hf O Hf O Tl O O Tl Ag O Ag O Ag Tl Ag Tl", "tags": "111010101100111010101010011111110101000001110000000000011001110011110001112212122212112122222111111122121221212212112121112111222212211221112122111111111111", "positions_angstrom": [[3.134, 5.535, 11.58], [7.892, 8.061, 10.043], [4.557, 1.832, 12.202], [5.884, 2.443, 5.669], [4.873, 2.15, 13.761], [0.564, 1.267, 5.584], [10.089, 1.0, 11.832], [8.22, 1.629, 8.469], [8.95, 5.84, 9.312], [4.18, 5.204, 10.389], [4.979, 0.571, 7.434], [3.121, 4.092, 7.852], [7.432, 8.239, 12.681], [0.863, 9.814, 9.934], [1.44, 6.826, 12.876], [8.508, 2.124, 5.429], [9.763, 8.885, 11.728], [9.2, 8.319, 6.046], [1.694, 8.603, 9.191], [8.0, 7.351, 5.44], [5.537, 1.064, 9.921], [5.835, 0.018, 8.687], [8.532, 7.887, 11.543], [1.862, 1.843, 8.946], [3.276, 1.653, 5.8], [4.53, 7.866, 9.151], [8.41, 1.786, 10.021], [3.214, 5.025, 9.128], [0.638, 5.136, 10.906], [1.648, 6.304, 11.391], [9.254, 3.696, 11.247], [1.454, 7.304, 10.126], [7.012, 6.582, 7.717], [9.526, 5.243, 10.736], [3.934, 6.487, 6.338], [3.286, 8.846, 9.511], [9.583, 1.3, 7.666], [5.411, 6.386, 5.644], [4.66, 1.943, 6.618], [0.157, 7.94, 5.397], [6.974, 6.236, 6.116], [1.614, 10.002, 12.534], [3.109, 1.912, 9.97], [9.762, 2.202, 10.791], [1.915, 0.639, 7.854], [9.534, 1.0, 6.062], [1.792, 3.168, 7.984], [2.84, 7.321, 5.479], [8.152, 7.243, 8.677], [7.395, 0.229, 8.281], [2.162, 9.77, 5.593], [4.149, 7.168, 7.78], [7.429, 4.682, 5.797], [3.195, 5.057, 6.564], [1.643, 8.293, 5.976], [6.399, 9.16, 14.988], [4.97, 6.639, 10.164], [9.048, 9.944, 5.795], [7.467, 2.858, 7.711], [8.923, 6.323, 11.805], [4.977, 3.787, 10.569], [7.633, 8.304, 14.279], [4.41, 3.12, 7.708], [1.981, 0.748, 6.209], [4.57, 2.162, 10.63], [0.548, 2.149, 9.833], [5.708, 8.95, 8.982], [6.393, 1.835, 14.277], [7.337, 3.072, 6.103], [9.196, 7.953, 7.649], [1.437, 8.235, 7.573], [0.382, 10.049, 11.537], [2.137, 8.595, 17.696], [0.27, 8.291, 19.973], [2.136, 0.541, 23.175], [0.384, 6.94, 23.6], [0.486, 3.524, 19.912], [2.14, 9.788, 21.591], [0.208, 1.012, 16.033], [5.637, 9.795, 21.588], [9.135, 0.542, 23.173], [5.637, 7.268, 21.788], [9.019, 7.575, 19.18], [5.636, 0.545, 23.172], [7.811, 6.004, 19.746], [4.099, 1.019, 14.681], [5.636, 2.018, 21.782], [9.312, 10.027, 16.47], [7.388, 8.382, 22.071], [7.387, 4.5, 23.544], [5.636, 5.794, 23.176], [0.388, 3.128, 22.073], [3.888, 4.499, 23.548], [9.897, 5.897, 18.438], [5.622, 2.57, 18.913], [0.581, 1.847, 17.854], [4.446, 6.994, 16.33], [5.782, 4.467, 18.144], [3.812, 5.893, 19.741], [7.806, 0.71, 16.38], [0.387, 4.498, 23.545], [9.137, 7.263, 21.779], [9.341, 2.903, 17.947], [7.39, 6.942, 23.598], [8.335, 8.316, 17.422], [7.387, 3.132, 22.071], [2.137, 7.26, 21.785], [5.465, 9.56, 17.339], [3.885, 8.38, 22.075], [9.125, 4.299, 19.373], [7.387, 9.75, 23.546], [0.385, 9.747, 23.542], [7.321, 3.335, 19.95], [2.137, 2.011, 21.784], [4.446, 3.694, 14.112], [5.218, 1.971, 17.1], [3.884, 6.94, 23.603], [5.844, 5.577, 19.704], [9.138, 2.014, 21.784], [6.355, 0.76, 19.329], [3.758, 8.784, 19.798], [2.35, 4.362, 19.306], [3.886, 3.131, 22.073], [3.507, 7.211, 18.112], [5.692, 7.345, 18.594], [1.721, 9.608, 19.327], [2.136, 5.791, 23.177], [5.636, 4.546, 21.59], [3.886, 1.691, 23.599], [3.888, 9.749, 23.548], [5.823, 0.567, 15.857], [7.386, 1.692, 23.597], [9.134, 9.791, 21.588], [1.964, 0.978, 19.024], [5.706, 9.428, 19.407], [9.138, 4.54, 21.587], [0.386, 1.689, 23.603], [3.937, 3.147, 19.888], [6.209, 7.778, 16.611], [2.167, 5.787, 17.898], [9.136, 5.794, 23.171], [1.98, 3.248, 17.62], [0.388, 8.377, 22.07], [2.139, 4.54, 21.592], [1.877, 4.44, 13.824], [7.284, 6.863, 15.032], [7.436, 8.628, 20.017], [8.511, 2.965, 15.3], [1.744, 0.681, 14.444], [9.037, 8.936, 14.768], [5.863, 5.268, 14.503], [10.263, 10.316, 18.296], [3.565, 3.53, 16.193], [3.265, 8.462, 13.348], [8.63, 0.697, 19.663], [0.491, 6.449, 16.286]]}, "structure_after_r2SCAN": {"cell_angstrom": [10.5, 10.5, 29.0], "elements": "O O O O Si O O Si O Si O Si O O O O O Si Si O O Si Si Si O Si O O O Si O O O Si Si O O O Si O Si O O Si O Si O O Si O O O O O Si O O O O O O Si O Si Si O O O Si O O Si O O Hf O O O O O Hf O Hf Hf O O O Hf Hf O Hf Hf O O Hf Hf O O O O O O O O O Hf O O Hf Hf O O O O O O O Hf O O O Hf Hf Hf O Hf Hf O O O Hf O O O Hf O O O Hf O Hf O Hf O Tl O O Tl Ag O Ag O Ag Tl Ag Tl", "tags": "111010101100111010101010011111110101000001110000000000011001110011110001112212122212112122222111111122121221212212112121112111222212211221112122111111111111", "positions_angstrom": [[3.101, 5.537, 11.577], [7.848, 8.031, 10.046], [4.448, 1.832, 12.155], [5.884, 2.443, 5.669], [4.557, 2.129, 13.732], [0.564, 1.267, 5.584], [10.044, 0.988, 11.834], [8.22, 1.629, 8.469], [8.944, 5.837, 9.292], [4.157, 5.217, 10.394], [4.979, 0.571, 7.434], [3.121, 4.092, 7.852], [7.252, 8.135, 12.658], [0.785, 9.772, 9.947], [1.29, 6.717, 12.867], [8.508, 2.124, 5.429], [9.622, 8.895, 11.767], [9.2, 8.319, 6.046], [1.666, 8.6, 9.196], [8.0, 7.351, 5.44], [5.548, 1.08, 9.915], [5.835, 0.018, 8.687], [8.431, 7.852, 11.571], [1.862, 1.843, 8.946], [3.276, 1.653, 5.8], [4.502, 7.879, 9.153], [8.411, 1.795, 10.015], [3.203, 5.022, 9.128], [0.619, 5.117, 10.825], [1.612, 6.274, 11.379], [9.254, 3.692, 11.25], [1.453, 7.301, 10.137], [7.012, 6.582, 7.717], [9.503, 5.237, 10.714], [3.934, 6.487, 6.338], [3.256, 8.864, 9.492], [9.583, 1.3, 7.666], [5.411, 6.386, 5.644], [4.66, 1.943, 6.618], [0.157, 7.94, 5.397], [6.974, 6.236, 6.116], [1.494, 9.938, 12.568], [3.115, 1.916, 9.936], [9.756, 2.195, 10.795], [1.915, 0.639, 7.854], [9.534, 1.0, 6.062], [1.792, 3.168, 7.984], [2.84, 7.321, 5.479], [8.152, 7.243, 8.677], [7.395, 0.229, 8.281], [2.162, 9.77, 5.593], [4.149, 7.168, 7.78], [7.429, 4.682, 5.797], [3.195, 5.057, 6.564], [1.643, 8.293, 5.976], [6.051, 9.141, 14.913], [4.936, 6.656, 10.17], [9.048, 9.944, 5.795], [7.467, 2.858, 7.711], [8.894, 6.3, 11.797], [4.967, 3.803, 10.561], [7.288, 8.234, 14.273], [4.41, 3.12, 7.708], [1.981, 0.748, 6.209], [4.566, 2.177, 10.602], [0.556, 2.135, 9.852], [5.685, 8.958, 8.988], [6.054, 1.882, 14.32], [7.337, 3.072, 6.103], [9.196, 7.953, 7.649], [1.437, 8.235, 7.573], [0.286, 10.008, 11.545], [1.594, 8.69, 17.592], [-0.312, 8.31, 19.894], [1.523, 0.566, 23.096], [-0.229, 6.965, 23.52], [-0.113, 3.517, 19.83], [1.527, 9.813, 21.511], [-0.235, 1.005, 16.003], [5.024, 9.82, 21.508], [8.522, 0.568, 23.094], [5.024, 7.294, 21.709], [8.443, 7.554, 19.151], [5.023, 0.57, 23.092], [7.198, 5.993, 19.678], [3.775, 0.942, 14.56], [5.023, 2.043, 21.702], [8.871, 10.007, 16.457], [6.775, 8.407, 21.992], [6.774, 4.525, 23.465], [5.023, 5.82, 23.097], [-0.225, 3.153, 21.994], [3.275, 4.524, 23.468], [9.306, 5.885, 18.393], [5.001, 2.591, 18.826], [0.048, 1.892, 17.818], [3.927, 7.039, 16.237], [5.195, 4.483, 18.068], [3.206, 5.944, 19.642], [7.383, 0.692, 16.354], [-0.226, 4.523, 23.465], [8.524, 7.288, 21.699], [8.782, 2.959, 17.826], [6.777, 6.967, 23.519], [7.822, 8.324, 17.405], [6.774, 3.157, 21.991], [1.524, 7.286, 21.706], [4.988, 9.558, 17.25], [3.272, 8.405, 21.996], [8.511, 4.283, 19.297], [6.774, 9.775, 23.467], [-0.228, 9.772, 23.462], [6.715, 3.314, 19.866], [1.524, 2.036, 21.704], [4.007, 3.627, 14.099], [4.677, 1.944, 17.022], [3.272, 6.966, 23.524], [5.228, 5.604, 19.628], [8.525, 2.039, 21.704], [5.712, 0.777, 19.268], [3.167, 8.8, 19.717], [1.743, 4.445, 19.242], [3.273, 3.156, 21.993], [2.914, 7.26, 17.984], [5.109, 7.362, 18.513], [1.153, 9.651, 19.248], [1.523, 5.816, 23.097], [5.023, 4.572, 21.51], [3.273, 1.716, 23.52], [3.275, 9.774, 23.469], [5.421, 0.547, 15.83], [6.772, 1.717, 23.517], [8.521, 9.816, 21.509], [1.466, 1.012, 18.933], [5.115, 9.432, 19.337], [8.524, 4.566, 21.508], [-0.226, 1.714, 23.523], [3.325, 3.208, 19.802], [5.715, 7.767, 16.553], [1.544, 5.869, 17.82], [8.523, 5.819, 23.091], [1.412, 3.326, 17.545], [-0.226, 8.402, 21.991], [1.526, 4.565, 21.512], [1.416, 4.249, 13.624], [6.83, 6.817, 15.02], [6.837, 8.632, 19.941], [8.152, 2.945, 15.187], [1.383, 0.628, 14.487], [8.69, 8.828, 14.814], [5.389, 5.222, 14.508], [9.729, 10.394, 18.298], [2.975, 3.416, 16.081], [3.041, 8.374, 13.496], [7.989, 0.692, 19.561], [-0.208, 6.009, 16.177]]}, "run_times": ["melt and quench of 2 cells with the learned potential PET-MAD, 64 runs (156 atoms): 1,989 to 6,281 s each on 4 vCPUs (AMD EPYC, Intel Xeon).", "r²SCAN relaxation, 124 runs (156 atoms): 122 to 889 s each on 16 vCPUs (AMD EPYC, Intel Xeon).", "HSE06 single point, 4 runs (156 atoms): 450 to 810 s each on 16 vCPUs (AMD EPYC, Intel Xeon)."]}